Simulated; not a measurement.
{"formula": "Li2NbO3", "space_group": "C2/m", "property": "Seebeck coefficient against doping and temperature", "of": {"carriers": "electrons"}, "method": {"name": "Boltzmann equation at a constant relaxation time, on r²SCAN's bands with spin–orbit coupling", "program": "The DFT code and BoltzTraP2 26.3.1", "known_error": "In our tests on 18 doped crystals with gaps under 1 eV in r²SCAN, it missed 76 measured coefficients by 24 μV/K in the median, and nine in ten by under 100."}, "notes": ["BoltzTraP2 interpolated the bands from 277 k-points that symmetry leaves distinct, and misses further points near the edges by about 1 meV.", "Each mass is that of one parabolic band with as many electrons and the same conductivity or Seebeck coefficient. Those are of the electrons alone, and count the undoped crystal's own among them.", "The values without an axis are for grains of all orientations side by side. In so low a symmetry the axes are the conductivity's principal ones, which are found anew at each doping and temperature.", "While one sign of carrier conducts, the coefficient depends on how the relaxation time changes with energy, and not on its length. The second set of values has scattering in proportion to the density of states, which in doped crystals missed measurements by more, nearly always falling short, and sometimes had the wrong sign.", "The highest power factor is sought among the dopings of 10¹⁷ to 10²¹ per cm³ that give the coefficient the carriers' own sign, and leave the Fermi level within 0.5 eV of the gap.", "Doping only moves the Fermi level in the static crystal's bands, which is crude at 10²¹ per cm³. Phonon drag and polarons are left out, and whether the crystal can be so doped or so heated isn't calculated."], "caution": "Some of these results are doubtful; see the notes after them.", "values": {"net_doping_per_cm3": [1e+18, 1e+19, 1e+20, 1e+21], "seebeck_coefficient_microvolt_per_K": {"300 K": [-648, -450, -257, -93], "600 K": [-639, -531, -335, -146], "900 K": [-59, -334, -368, -177]}, "seebeck_coefficient_with_scattering_by_density_of_states_microvolt_per_K": {"300 K": [-588, -391, -202, -66], "600 K": [-585, -484, -290, -112], "900 K": [-54, -306, -330, -143]}, "seebeck_coefficient_by_axis_microvolt_per_K": {"best conducting": {"300 K": [-655, -458, -264, -98], "600 K": [-703, -539, -342, -152], "900 K": [-120, -459, -377, -182]}, "second": {"300 K": [-656, -458, -265, -98], "600 K": [-640, -537, -341, -150], "900 K": [-357, -361, -370, -178]}, "third": {"300 K": [-618, -420, -225, -55], "600 K": [-435, -489, -295, -109], "900 K": [346, 38, -321, -146]}}, "conductivity_over_relaxation_time_1e18_per_ohm_m_s": {"300 K": [0.013, 0.13, 1.3, 11], "600 K": [0.012, 0.11, 1.1, 9.7], "900 K": [0.11, 0.14, 0.92, 8.3]}, "conductivity_over_relaxation_time_by_axis_1e18_per_ohm_m_s": {"best conducting": {"300 K": [0.019, 0.19, 1.9, 17], "600 K": [0.018, 0.17, 1.7, 16], "900 K": [0.14, 0.2, 1.5, 14]}, "second": {"300 K": [0.012, 0.12, 1.2, 11], "600 K": [0.012, 0.11, 1.1, 10], "900 K": [0.098, 0.15, 0.95, 8.7]}, "third": {"300 K": [0.0075, 0.075, 0.71, 4.2], "600 K": [0.0059, 0.047, 0.45, 3.3], "900 K": [0.092, 0.079, 0.33, 2.6]}}, "undoped_seebeck_coefficient_microvolt_per_K": {"600 K": -31, "900 K": -16}, "undoped_seebeck_coefficient_with_scattering_by_density_of_states_microvolt_per_K": {"600 K": 19, "900 K": -15}, "undoped_seebeck_coefficient_by_axis_microvolt_per_K": {"best conducting": {"600 K": -48, "900 K": -58}, "second": {"600 K": 444, "900 K": 373}, "third": {"600 K": -526, "900 K": -360}}, "undoped_conductivity_over_relaxation_time_1e18_per_ohm_m_s": {"600 K": 0.0053, "900 K": 0.11}, "undoped_conductivity_over_relaxation_time_by_axis_1e18_per_ohm_m_s": {"best conducting": {"600 K": 0.0067, "900 K": 0.14}, "second": {"600 K": 0.0049, "900 K": 0.097}, "third": {"600 K": 0.0044, "900 K": 0.093}}, "undoped_carriers_of_each_sign_per_cm3": {"600 K": 2.5e+17, "900 K": 6.1e+18}, "fermi_level_above_the_conduction_band_bottom_eV": {"300 K": [-0.13, -0.07, -0.01, 0.09], "600 K": [-0.32, -0.2, -0.08, 0.07], "900 K": [-0.38, -0.33, -0.17, 0.03]}, "conductivity_mass_in_electron_masses": {"300 K": [2.2, 2.2, 2.2, 2.6], "600 K": [2.6, 2.6, 2.6, 2.9], "900 K": [3.1, 3.1, 3.1, 3.4]}, "seebeck_mass_in_electron_masses": {"300 K": [3.3, 3.3, 3.3, 3.3], "600 K": [3.1, 3.1, 3.1, 2.9], "900 K": [2.8, 2.8, 2.8, 2.6]}, "highest_power_factor_over_relaxation_time_1e10_W_per_m_K2_s": {"300 K": 11, "600 K": 21, "900 K": 26}, "doping_at_that_power_factor_per_cm3": {"300 K": 4e+20, "600 K": 7e+20, "900 K": 9e+20}, "seebeck_coefficient_at_that_power_factor_microvolt_per_K": {"300 K": -150, "600 K": -170, "900 K": -183}, "gap_of_these_bands_eV": 0.77}, "structure": {"cell": {"a": 5.215, "b": 8.829, "c": 5.223, "beta": 107.83}, "sites": [["Li", "2a", 0, 0, 0], ["Li", "2d", 0, 0.5, 0.5], ["Li", "4g", 0, 0.3435, 0], ["Nb", "4h", 0, 0.1494, 0.5], ["O", "4i", 0.2538, 0, 0.7631], ["O", "8j", 0.237, 0.1733, 0.2733]], "relaxed_in": "r²SCAN", "starting_structure": "a calculated one from the Open Quantum Materials Database"}, "ground_state": {"method": "r²SCAN", "program": "dft", "energy_above_hull_meV_per_atom": 76, "magnetic_order": "none"}, "notes_on_the_results": {"notes": ["The undoped crystal's own electrons and holes change the coefficient by 10 μV/K or more up to 10¹⁸ per cm³ at 600 K and up to 10¹⁹ at 900 K, and the second set's often at heavier doping and lower temperature too. Those values hang on the gap, and on giving electrons and holes the same relaxation time. r²SCAN usually makes a gap too narrow. HSE06 gives these bands a gap of 1.64 eV.", "The bands have a gap of 0.77 eV, against a gap of 0.77 eV without spin–orbit coupling.", "Within 0.3 eV of their bottom, the conduction bands have minima at the zone-boundary point k = (0.5, 0.5, −0.5) (2 valleys). Here k is in the reciprocal axes of the conventional cell. Valleys with a barrier of under 15 meV between them count as one.", "The undoped values hang on the gap, and the coefficient above all on the assumption that electrons and holes have the same relaxation time. At 600 K the two sets disagree even in its sign, so the bands alone don't settle it. At 300 K the gap is too wide for the sums to give them.", "The remaining notes are on the crystal's structure and ground state.", "At its size, the gap in r²SCAN is typically 20 to 40% too narrow, by our tests, and can be under half the real one."]}, "run_times": {"this_property": ["r²SCAN+SOC single point with band energies, 2 runs (12 atoms, 180 k-points): 13 s (bands at 102 k-points) and 26 s (bands at 215 k-points) on 16 vCPUs (Intel Xeon).", "BoltzTraP2, band interpolation and Boltzmann transport (12 atoms, 3 bands, 277 irreducible k-points): 4 s on 4 vCPUs (Intel Xeon).", "BoltzTraP2, band interpolation and search for valleys (12 atoms, 3 bands, 277 irreducible k-points): 3 s on 4 vCPUs (Intel Xeon).", "Together these used 11 vCPU-minutes."]}}